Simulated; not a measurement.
{"formula": "Pt9Sn2Sb", "space_group": "P4/mmm", "property": "optical response and colour of a metal", "method": {"name": "r²SCAN", "program": "dft", "known_error": "In our tests on 21 metals, its reflectance near 633 nm missed the measured one by 4 percentage points in the median, but by 19 to 28 in copper, TiN and AuAl₂, and in an earlier test by 38 in VN."}, "notes": ["The spectrum is that of independent particles, without local fields or spin–orbit coupling. The free electrons' damping isn't calculated, but taken as 0.1 eV. The transitions between bands are smeared by 0.1 eV, and their lifetimes, which would smooth peaks and dips, are left out.", "A reflectance is a flat surface's at normal incidence, and the colour is that of its mirror reflection in daylight. They and ε are means over polarisations. The film is free-standing and has that mean ε, and the sunlight is AM1.5G. The sphere is far smaller than the wavelength, and a value for a range is a mean over photon energy.", "The lowest plasmon is taken as the first energy at which ε₁ rises through zero with an ε₂ under 2, or under 5 if that zero is sharp. The strongest peak of energy loss can lie far higher. Over 8 eV ε₁ often grazes zero, so the plasmon can be many eV wide, and another zero could have counted. Its energy hasn't been tested against measurement."], "structure": {"cell": {"a": 4.037, "c": 12.087}, "sites": [["Pt", "1a", 0, 0, 0], ["Pt", "2e", 0, 0.5, 0.5], ["Pt", "2g", 0, 0, 0.3329], ["Pt", "4i", 0, 0.5, 0.1674], ["Sn", "2h", 0.5, 0.5, 0.3355], ["Sb", "1c", 0.5, 0.5, 0]], "relaxed_in": "r²SCAN", "starting_structure": "a calculated one from the Alexandria database"}, "values": {"unscreened_plasma_energy_of_free_electrons_eV": 2.6, "least_unscreened_plasma_energy_over_polarisations_eV": 2.23, "polarisation_of_plasmon_and_onset": "across c", "lowest_plasmon_eV": 22.31, "interband_onset_eV": null, "reflectance_percent": {"450 nm": 59, "550 nm": 63, "633 nm": 59, "650 nm": 59}, "permittivity_at_633_nm": {"ε1": 26, "ε2": 38}, "interband_ε2": {"0.5 eV": 20, "0.75 eV": 18, "1 eV": 18, "1.25 eV": 14, "1.5 eV": 15, "2 eV": 40, "3 eV": 21, "5 eV": 9.5}, "colour_CIELAB": {"L*": 83, "a*": -3, "b*": 3, "C*": 4}, "sunlight_absorbed_by_an_opaque_piece_percent": 45, "daylight_through_a_10_nm_film_percent": 10, "width_of_hyperbolic_range_eV": 0.0, "absorption_of_a_small_sphere_in_water_um2_per_um3": {"400 to 700 nm": 8.6, "700 to 1350 nm": 2.2}, "mean_interband_ε2_from_800_to_2500_nm": 16}, "ground_state": {"method": "r²SCAN", "program": "dft", "energy_above_hull_meV_per_atom": 51, "magnetic_order": "none"}, "notes_on_the_results": {"notes": ["The free electrons' plasma energy is 2.60 eV (2.8 across c and 2.2 along c). The plasmon is given for light polarised across c, where the crystal conducts best. That polarisation's ε₁ first rises through zero at 0.50 eV, but with an ε₂ of 23 that is too damped to count as a plasmon. The lowest zero that is sharp, or has little loss, is the plasmon at 22.31 eV.", "Up to 8 eV, the mean ε₂ of the transitions between bands has a local peak of 43 at 2.1 eV. For light polarised across c, the ε₂ of the transitions between bands is already over 1 at 0.3 eV, the lowest energy that is looked at, so no onset is given. A clear window, in which it stays under 1 just above the plasmon, is looked for only where the plasmon lies under 5 eV.", "The absorption of a small sphere of it in water has no strong, clear peak between 0.5 and 5 eV, but rises to 50 μm² per μm³ by 5 eV. The sphere's plasmon needs ε₁ near −3.5 and a small ε₂.", "From 6.23 eV to 6.42 eV, ε₁ is negative for one polarisation and positive for another, and that is the widest of several such stretches. But to count as hyperbolic it has to be larger in size than ε₂ in both, and no such range is 0.05 eV wide. Within that stretch it comes nearest at 6.28 eV, where ε is 0.12 + 8.5i across c and −0.13 + 8.6i along c."]}, "run_times": {"this_property": ["r²SCAN single point with independent-particle optics (12 atoms, 324 k-points, 162-point k-mesh for the optics, 210 bands, k·p interpolation between the k-points): 2.7 min on 4 vCPUs (AMD EPYC)."]}}